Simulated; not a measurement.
{"formula": "CaAgSn2S4", "space_group": "P2/m", "property": "orbital make-up of the electronic states", "method": {"name": "r²SCAN, with Löwdin's projections of the states", "program": "our DFT code", "known_error": "In our tests on 61 crystals, our DFT code and VASP agreed within 0.05 eV on a centre and 1 point on a share nine times in ten, but another choice of orbitals often changes a share by 10 to 60% of itself, and typically moves a centre by 0.1 eV, or by 0.3 for an early metal's d and 0.7 for a metal's p."}, "notes": ["Our DFT code projects the states on free atoms' orbitals, made orthogonal by Löwdin's method, and our own script averages over energy, so counts and shares are approximate.", "A shell's centre is the mean energy of the middle 80% of its filled states, over all its element's atoms, and its marks are the means around their 10% and 90% points. Its count includes its share of the bonds, so a formally empty shell has one too.", "Energies are from the Fermi level, and states are counted down to −12 eV, or −17 for Sn 5s, Sn 5p and S 3p. A shell may have gaps between its marks, so its centre is a mean and needn't be a level. Weight in a distant band can pull a mark far out, and the centre too.", "Densities of states are of both spins, and are converged to about 5%, except beside narrow peaks and in dips. Those at the Fermi level are averaged over about 0.1 eV, so beside a steep edge they take in its tail.", "The rest of the states lies in shells that aren't named, such as most elements' outer s, or in no orbital, as between the atoms. Most metals' empty p shells aren't projected on, so their neighbours' counts and shares take in part of that weight.", "The empty d shell of Ca is projected on for the shares, and not for the counts.", "The d shell of Ca is wide enough to take in part of the neighbours' states, so its weight at the Fermi level can be too high.", "These states are calculated without spin–orbit coupling, which would split Sn 5p."], "structure": {"cell": {"a": 6.877, "b": 3.959, "c": 6.981, "beta": 109.27}, "sites": [["Ag", "1a", 0, 0, 0], ["Ca", "1e", 0.5, 0.5, 0], ["Sn", "1f", 0, 0.5, 0.5], ["Sn", "1g", 0.5, 0, 0.5], ["S", "2m", 0.2595, 0, 0.7519], ["S", "2n", 0.2548, 0.5, 0.2508]], "relaxed_in": "r²SCAN", "starting_structure": "a calculated one from the Alexandria database"}, "values": {"filled_shells": {"Ag 4d": {"electrons_per_atom": 9.8, "centre_eV": -3.78, "lower_mark_eV": -4.7, "upper_mark_eV": -2.4}, "Sn 5s": {"electrons_per_atom": 1.8, "centre_eV": -5.78, "lower_mark_eV": -9.8, "upper_mark_eV": -0.5}, "Sn 5p": {"electrons_per_atom": 1.7, "centre_eV": null, "lower_mark_eV": null, "upper_mark_eV": -2.4}, "S 3p": {"electrons_per_atom": 4.9, "centre_eV": -3.29, "lower_mark_eV": -5.8, "upper_mark_eV": -1.3}}, "states_at_the_fermi_level_per_eV_per_atom": 0.23, "mean_states_per_eV_per_atom_in_ranges_from_the_fermi_level": {"−1.5 to 0 eV": 0.31, "−0.3 to 0 eV": 0.19, "0 to 0.3 eV": 0.25, "0 to 1.5 eV": 0.083}, "shares_at_the_fermi_level_percent": {"S 3p": 54, "Sn 5s": 28, "Ag 4d": 4, "Ca 3d": 3, "Sn 5p": 3, "the rest": 7}, "states_at_the_fermi_level_per_eV_per_atom_of_its_element": {"Ag 4d": 0.08, "Ca 3d": 0.062, "Sn 5s": 0.25, "Sn 5p": 0.023, "S 3p": 0.25}}, "ground_state": {"method": "r²SCAN", "program": "our DFT code", "energy_above_hull_meV_per_atom": 96, "magnetic_order": "none"}, "notes_on_the_results": {"notes": ["Part of Sn 5p lies far down, among the s bands, which pull its lower mark down to −13.3 eV, and can pull its centre too, which comes out at −5.59 eV, so neither is given as a value.", "Within 1.5 eV of the Fermi level the density of states, per eV and atom and averaged over about 0.1 eV, is highest (0.63) at −0.60 eV. It stays above half of that from −0.78 to −0.38 eV. Unaveraged, it is under 0.002, as in a gap or a very light band, from about +0.63 to +1.53 eV."]}, "run_times": {"this_property": ["Our DFT code, r²SCAN single point with density of states, 2 runs (8 atoms, 324 k-points, 1,700-point k-mesh for the density of states): 24 to 26 s each on 16 vCPUs (AMD EPYC).", "Of these, the runs added for the analysis of the shells (methods run: r²SCAN) used 6.9 vCPU-minutes.", "Of these, the runs added for the analysis of the Fermi level (methods run: r²SCAN) used 6.4 vCPU-minutes.", "A calculation may also rest on runs that weren't added for it."]}}